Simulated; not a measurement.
{"formula": "BaTcO4", "space_group": "I4_1/a", "property": "orbital make-up of the electronic states", "method": {"name": "r²SCAN, with Löwdin's projections of the states", "program": "our DFT code", "known_error": "In our tests on 61 crystals, our DFT code and VASP agreed within 0.05 eV on a centre and 1 point on a share nine times in ten, but another choice of orbitals often changes a share by 10 to 60% of itself, and typically moves a centre by 0.1 eV, or by 0.3 for an early metal's d and 0.7 for a metal's p."}, "notes": ["Our DFT code projects the states on free atoms' orbitals, made orthogonal by Löwdin's method, and our own script averages over energy, so counts and shares are approximate.", "A shell's centre is the mean energy of the middle 80% of its filled states, over all its element's atoms, and its marks are the means around their 10% and 90% points. Its count includes its share of the bonds, so a formally empty shell has one too.", "What a shell has below the lowest energy that is counted, as in the 2s bands of N, O and F, is left out, so its count can be short.", "Energies are from the valence-band top, and states are counted down to −12 eV, or −17 for Ba 5p. A shell may have gaps between its marks, so its centre is a mean and needn't be a level. Weight in a distant band can pull a mark far out, and the centre too.", "The shares of the highest filled and the lowest empty state are means over any states that are degenerate with them. Those within 0.3 eV can differ, since a flatter band nearby can outweigh that state.", "The rest of the states lies in shells that aren't named, such as most elements' outer s, or in no orbital, as between the atoms. Most metals' empty p shells aren't projected on, so their neighbours' counts and shares take in part of that weight.", "The empty d shell of Ba is projected on for the shares, and not for the counts.", "The d shell of Ba is wide enough to take in part of the neighbours' states, so its weight in the filled states can be too high.", "These states are calculated without spin–orbit coupling, which would split Ba 5p.", "The remaining notes are on the crystal's structure and ground state.", "r²SCAN can choose the wrong magnetic order, or give one to a crystal that really has none."], "caution": "The crystal's structure or ground state is in some doubt; see the notes after the results.", "structure": {"origin_choice": 2, "cell": {"a": 5.623, "c": 12.737}, "sites": [["Ba", "4a", 0, 0.25, 0.125], ["Tc", "4b", 0, 0.25, 0.625], ["O", "16f", 0.1167, 0.0076, 0.6968]], "relaxed_in": "r²SCAN", "starting_structure": "a calculated one from the Open Quantum Materials Database"}, "values": {"filled_shells": {"Ba 5p": {"electrons_per_atom": 5.9, "centre_eV": -12.59, "lower_mark_eV": -12.7, "upper_mark_eV": -11.5}, "Tc 4d": {"electrons_per_atom": 4.4, "centre_eV": -6.43, "lower_mark_eV": -7.1, "upper_mark_eV": -2.3}, "O 2p": {"electrons_per_atom": 4.8, "centre_eV": -4.65, "lower_mark_eV": -6.8, "upper_mark_eV": -3.2}}, "shares_within_0.3_eV_of_the_valence_band_top_percent": {"Tc 4d": 49, "O 2p": 44, "Ba 5d": 4, "the rest": 3}, "shares_within_0.3_eV_of_the_conduction_band_bottom_percent": {"Tc 4d": 52, "O 2p": 39, "Ba 5d": 7, "the rest": 2}, "shares_of_the_highest_filled_state_percent": {"Tc 4d": 48, "O 2p": 47, "Ba 5d": 1, "the rest": 4}, "shares_of_the_lowest_empty_state_percent": {"Tc 4d": 53, "O 2p": 33, "Ba 5d": 13, "the rest": 1}}, "ground_state": {"method": "r²SCAN", "program": "our DFT code", "energy_above_hull_meV_per_atom": 0, "magnetic_order": "antiferromagnetic"}, "notes_on_the_results": {"notes": ["The highest energy at which Ba 5p holds most of the states is −12.43 eV, and the next band begins 5.00 eV above that.", "The remaining notes are on the crystal's structure and ground state.", "Without a U, the gap in r²SCAN of a compound with moments on an open d shell can be several times too narrow."]}, "run_times": {"this_property": ["Our DFT code, r²SCAN single point with density of states, 2 runs (12 atoms, 6×6×6 k-mesh, 11×11×11 k-mesh for the density of states, spin-polarised): 65 to 96 s each on 16 vCPUs (Intel Xeon).", "Of these, the runs added for the analysis of the shells (methods run: r²SCAN) used 17 vCPU-minutes.", "Of these, the runs added for the analysis of the band edges (methods run: r²SCAN) used 26 vCPU-minutes.", "A calculation may also rest on runs that weren't added for it."]}}